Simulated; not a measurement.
{"formula": "La3GaN", "space_group": "Cmcm", "property": "electric field gradients and quadrupole couplings", "method": {"name": "r²SCAN+rVV10", "program": "dft", "known_error": "In our tests on 74 crystals, none a known magnet or with a U, 83 quadrupole couplings lay typically 10% from the measured ones, but small ones can be far off, and in four salts with nearly degenerate d orbitals Fe's Mössbauer splittings were mostly 1.6 to 3 times too large."}, "notes": ["The gradients are for atoms at rest. Vzz is the tensor's principal value of largest size. A coupling is the size of eQVzz/h, for the isotope's tabulated quadrupole moment Q (Stone, IAEA, INDC(NDS)-0833, 2021). A site's number counts its element's sites in the structure's order.", "The gradients are those of the magnetic state, whose order, uneven filling of the orbitals or slight distortion can give a site a gradient or an asymmetry that the structure's symmetry forbids. Where it makes a site's atoms differ, the largest is given. An NQR line leaves out the hyperfine field of that order, which would split it."], "caution": "Some of these results are doubtful; see the notes after them.", "values": {"sites": {"La1": {"Vzz_1e21_V_per_m2": -20.0, "asymmetry": 0.54, "isotope": "139La", "quadrupole_coupling_size_MHz": 99.4, "highest_NQR_line_MHz": 20.7}, "La2": {"Vzz_1e21_V_per_m2": 12.8, "asymmetry": 0.17, "isotope": "139La", "quadrupole_coupling_size_MHz": 63.6, "highest_NQR_line_MHz": 13.6}, "Ga": {"Vzz_1e21_V_per_m2": 7.66, "asymmetry": 0.6, "Vzz_axis": "along a", "isotope": "69Ga", "quadrupole_coupling_size_MHz": 31.7, "highest_NQR_line_MHz": 16.8}, "N": {"Vzz_1e21_V_per_m2": 0.6, "asymmetry": 0.02, "isotope": "14N", "quadrupole_coupling_size_MHz": 0.297, "highest_NQR_line_MHz": 0.224}}}, "structure": {"cell": {"a": 3.787, "b": 13.128, "c": 10.255}, "sites": [["La", "4c", 0, 0.0529, 0.25], ["La", "8f", 0, 0.3744, 0.0474], ["Ga", "4c", 0, 0.7488, 0.25], ["N", "4a", 0, 0, 0]], "relaxed_in": "r²SCAN+rVV10", "starting_structure": "a calculated one from the Alexandria database"}, "ground_state": {"method": "r²SCAN+rVV10", "program": "dft", "energy_above_hull_meV_per_atom": 52, "magnetic_order": "antiferromagnetic"}, "notes_on_the_results": {"notes": ["By Löwdin's projections, Ga's p orbital along the axis of Vzz holds 0.67 electrons, and the two across it 0.86 each on average. These counts move charge from anions to cations, so they compare only between sites with like neighbours, and to about 0.03 electron. In our tests an imbalance of under 0.2 electron followed the gradient poorly.", "At La1, La2 and N, a coarser mesh of k-points may change the gradient by up to a quarter, or by 0.04 × 10²¹ V/m² where it is small.", "The remaining notes are on the crystal's structure and ground state.", "The crystal lies 52 meV per atom above another structure of this formula, one built by analogy with a form of La₃ZnN, in space group Imma.", "Each spin is spread over several atoms or lies between them. The spin density's absolute value adds up to 0.85 μB per formula unit, and the moments within atomic spheres, without their signs, to 0.11. The state that counts as parallel spins has a net moment of 0.74 μB per formula unit, though part of that state's own spin density is opposed, so that its absolute value adds up to 1.01. DFT often gives a metal weak moments that the real one lacks, so this one's may not be real."]}, "run_times": {"this_property": ["r²SCAN+rVV10 single point with electric field gradients, 3 runs (20 atoms, spin-polarised): from 4.6 min (420 k-points) to 14 min (180 k-points) on 16 vCPUs (Intel Xeon), summing to 26 min.", "r²SCAN+rVV10 single point with electric field gradients (20 atoms, 420 k-points, spin-polarised): 10 min on 32 vCPUs (Intel Xeon).", "r²SCAN+rVV10 single point, 2 runs (20 atoms, 240 k-points, spin-polarised): 4.3 to 8.2 min each on 16 vCPUs (Intel Xeon).", "Together these used 15 vCPU-hours."]}}